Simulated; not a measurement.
{"fragment": "SiH2Cl", "formula": "SiH2Cl", "face": "IrSi(011)", "about": "Part of a network of reactions for the thermal atomic layer deposition of IrSi on itself. The slab was cut from the crystal at rev-vdW-DF2's lattice (a = 5.556, b = 3.295, c = 6.265 Å), and is 7.4 Å thick, with its lowest 50% of atoms held and Si outermost. In rev-vdW-DF2 it had the lowest surface energy, by only 1 to 3%, of 38 endings of 9 low-index faces that aren't polar, each in its smallest cell, at chemical potentials midway between those of the film's equilibria with its two neighbouring solids. In rev-vdW-DF2's tests of this slab with Cl, CO and an adatom, a finer k-mesh than the energies' moved an energy of adsorption by up to 0.03 eV (1.6%), and more held layers by 0.07 eV (4.1%), where the percentages are of those energies' mean size.", "method": "Plane-wave PAW DFT. rev-vdW-DF2 made the structures and vibrations, from starts that learned potentials proposed, and r²SCAN+rVV10, optB88-vdW and RPBE are single points on those structures. optB88-vdW is close kin to rev-vdW-DF2, so their agreement shows little, and RPBE has no dispersion, so it binds large fragments too weakly. A star marks what is adsorbed. Each fragment is alone in its cell on a clean face, where a film that grows is crowded and rough. Energies are electronic, with no zero-point energy unless they say so. The slab is Ir48Si48, with its lowest 48 atoms held, in a cell of 1.57 nm² by 22.5 Å, with a dipole correction. Its k-mesh is 2×2 shifted for structures and 2×2 shifted for energies, which are extrapolated from a Gaussian smearing of 0.2 eV. Each energy had a search for lower electronic states. rev-vdW-DF2's also tested for a magnet, and the other methods have spin only where it found one. Free molecules and solids were relaxed in rev-vdW-DF2 too, in cells and meshes of their own, and each method has one cutoff for them and the slab. Atoms count as bonded within 1.22 times the sum of their covalent radii plus 0.1 Å, and hollows of different stacking aren't told apart. Wavenumbers are with the slab held still, so by the reduced mass the stretch of a bond to one of its atoms is too low, by up to about half where that atom is much the lighter.", "search": "The learned potential PET-MAD relaxed 40 starts, which were made by docking it at random sites. It then tried 16 changes to the lowest. Another learned potential relaxed 96 more starts. DFT relaxed 3 of the proposed structures.", "known_errors": ["Against 9 binding energies of H, O and small molecules on Ru, Rh and Ir, derived from measurements, the mean absolute error was 0.33 eV (29% of the mean size) in rev-vdW-DF2, 0.49 (43%) in r²SCAN+rVV10, 0.33 (29%) in optB88-vdW and 0.29 (25%) in RPBE. In rev-vdW-DF2, all of them were too strong. RPBE's error is mostly that of NH₃ and two alkanes, which it binds too weakly or not at all. In rev-vdW-DF2, 7 differences between them of over 0.2 eV (0.61 on average) were 25% off, and 100% had the right sign. So rev-vdW-DF2 missed our pass mark (0.2 eV and 25%, with differences under 50% off and 85% right in sign). Trends between faces are barely tested. No measured case had a halogen, a precursor or a large ligand, or was on Mo or a compound.", "A random 75 early fragments were searched again, about three times as hard and from another seed. In rev-vdW-DF2 that found a state over 0.1 eV lower (3% of a mean formation energy) in 6 of them, by at most 0.8 eV. The larger ones among them had had about 50 to 65 starts on PET-MAD, where later ones have 112."], "first_starts_that_became_something_else_on_PET-MAD": {"SiH2* + Cl*": 4, "Cl* + 2 H* + Si*": 2, "SiHCl* + H*": 1}, "formation_energy_eV": {"reaction": "SiH4(g) + HCl(g) → SiH2Cl* + 1.5 H2(g)", "rev-vdW-DF2": -2.43, "r²SCAN+rVV10": -2.7, "optB88-vdW": -2.32, "RPBE": -1.65, "range": "1.05 eV, 46% of their mean size (0.38 eV without RPBE)", "signs": "agree"}, "in_rev-vdW-DF2": {"bonded": "Si to 2 Ir; H to 1 Ir; Cl to 1 Si", "bonds_to_the_slab_Å": {"Si1–Ir(s)": [2.31, 2.42], "H2–Ir(s)": [1.77], "Cl4–Si(s)": [2.51]}, "own_bonds_Å": {"Si1–H2": 1.72, "Si1–H3": 1.49, "Si1–Cl4": 2.22}, "bader_charge_e": 0.39, "bader_charges_e": {"Si1": 2.1, "H2": -0.39, "H3": -0.62, "Cl4": -0.7}, "work_function_eV": {"clean": 4.95, "with_it": 4.78}, "d_band_centre_of_the_bonded_atoms_when_clean_eV": -2.11, "largest_move_of_a_slab_atom_Å": 0.34, "wavenumbers_cm-1": "76 83 159 247 336 389 454 625 733 953 1518 2167", "poses_and_their_eV_above_it_on_the_structures_mesh": [["Si to 2 Ir; H to 1 Ir; Cl to 1 Si", 0.0], ["Si to 2 Ir; H to 1 Ir", 0.08], ["Si to 1 Ir and 1 Si; H to 1 Si", 0.41]], "structure_Å": "Si1 0.00 0.00 1.35; H2 0.84 -1.50 1.42; H3 0.60 0.79 2.46; Cl4 -1.81 -0.76 2.38; Ir(s) -0.70 0.68 -0.74; Ir(s) 1.33 -1.23 -0.26; Si(s) -2.68 -0.51 0.04"}, "run_times": ["a search for a fragment's poses with the learned potential PET-MAD (100 atoms): 178 s on 16 vCPUs (AMD EPYC).", "relaxations with a learned potential, and not DFT (100 atoms): 15 s on one shared H100.", "rev-vdW-DF2 relaxation of a slab, 4 runs (96 to 100 atoms): 55 to 297 s each on 16 vCPUs (AMD EPYC, Intel Xeon).", "rev-vdW-DF2 single point on a slab, with a search for lower electronic states, 4 runs (96 to 100 atoms): 24 to 300 s each on 16 vCPUs (AMD EPYC, Intel Xeon).", "r²SCAN+rVV10 single point on a slab, with a search for lower electronic states, 2 runs (96 to 100 atoms): 126 to 318 s each on 16 vCPUs (AMD EPYC, Intel Xeon).", "optB88-vdW single point on a slab, with a search for lower electronic states, 2 runs (96 to 100 atoms): 24 to 35 s each on 16 vCPUs (AMD EPYC).", "RPBE single point on a slab, with a search for lower electronic states, 2 runs (96 to 100 atoms): 22 to 29 s each on 16 vCPUs (AMD EPYC).", "rev-vdW-DF2 force constants of an adsorbate by finite differences in the DFT code (100 atoms): 642 s on 16 vCPUs (AMD EPYC)."]}